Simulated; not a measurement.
{"formula": "LiCdCoF6", "space_group": "C2/c", "property": "Bader charges", "method": {"name": "r²SCAN+U (U = 2.3 eV on Co), with Bader's analysis of the density", "program": "our DFT code", "known_error": "In our tests on over 100 crystals, our DFT code's and VASP's mean charges of an element differed by 0.01 e in the median, and by about 0.3 e at most, in perchlorates, where our DFT code's match a calculation with all the electrons."}, "notes": ["A Bader charge is not an oxidation state: in a salt it's usually smaller, and in an alloy it also counts how the atoms share the space.", "Our own script averages the atoms' charges, and gives any maximum of the density on a bond between two like atoms of a non-metal or metalloid to those atoms.", "The remaining notes are on the crystal's structure and ground state.", "In our tests on five chlorides and bromides, the gap in r²SCAN with a U was up to 1.5 eV too narrow. We have tested no fluoride, whose gap may be several eV too narrow.", "r²SCAN+U can choose the wrong magnetic order, or give one to a crystal that really has none.", "With a U, an order of the d orbitals can distort a crystal far more than it really does."], "values": {"mean_charges_e": {"Li": 0.92, "Cd": 1.56, "Co": 2.0, "F": -0.75}, "mean_basin_volumes_Å3": {"Li": 2.8, "Cd": 14.3, "Co": 7.1, "F": 13.8}}, "structure": {"cell": {"a": 5.112, "b": 8.707, "c": 9.604, "beta": 90.04}, "sites": [["Li", "4e", 0, 0.3305, 0.25], ["Cd", "4a", 0, 0, 0], ["Co", "4e", 0, 0.6662, 0.25], ["F", "8f", 0.1451, 0.4938, 0.8618], ["F", "8f", 0.1698, 0.1846, 0.8625], ["F", "8f", 0.1853, 0.1737, 0.3622]], "relaxed_in": "r²SCAN+U (U = 2.3 eV on Co)", "starting_structure": "a calculated one from the Materials Project"}, "ground_state": {"method": "r²SCAN+U", "program": "our DFT code", "energy_above_hull_meV_per_atom": 9, "magnetic_order": "antiferromagnetic"}, "notes_on_the_results": {"notes": ["The remaining notes are on the crystal's structure and ground state.", "The crystal's relaxation began in space group P-31c with 18 atoms in the primitive cell, and didn't keep that symmetry."]}, "run_times": {"this_property": ["Our DFT code, r²SCAN+U single point with Bader charges (18 atoms, 180 k-points, spin-polarised): 53 s on 16 vCPUs (AMD EPYC)."]}}